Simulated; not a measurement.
{"formula": "AgGaSnS4", "space_group": "I-4", "property": "lattice thermal conductivity", "of": {"temperature_K": 300}, "method": {"name": "the phonons' Boltzmann equation with three-phonon, four-phonon and isotope scattering, and wave-like tunnelling between branches, on forces from r²SCAN+rVV10", "program": "The DFT code, phono3py 4.13 and FourPhonon 1.3, with our own scripts for the force constants", "known_error": "In our test of r²SCAN near 300 K on 44 crystals that are bonded in three dimensions, it lay typically 13% above single crystals' measured values and 50% above polycrystals', and one in ten was off by a factor of 2."}, "notes": ["The crystal is taken as perfectly ordered, and any mixing of its elements on one kind of site, as in a solid solution, would usually lower the conductivity, and greatly if their masses differ widely.", "The conductivity is a mean over directions, for the perfect lattice as it is at 0 K, whether or not that survives to this temperature.", "The force constants were fitted to the forces in 206 randomly displaced supercells, with Born charges found by perturbation theory with r²SCAN.", "The strongest bonds set the cubic forces' share, which says little of a loosely held atom.", "The carriers' medians are weighted by the heat that each mode carries, and that of the free path needn't be the product of the other two. These medians follow whichever modes still carry the heat, so more scattering can raise them.", "Branches are counted from the lowest at each wavevector.", "The phonons' mesh has 1,694 wavevectors, and a listed mode's share of the heat is that of all its equivalent wavevectors together. The modes nearest Γ also stand for the longer waves that the mesh misses, so their shares, and those of the lowest frequencies, depend on the mesh. The four-phonon rates are sampled at random, so the lifetime and share of a mode that is scattered mostly that way can be far off.", "Tunnelling between branches is in the conductivity, and is left out of the shares of the heat and of the medians.", "Wavevectors q are in the reciprocal axes of the conventional cell.", "The values leave out spin–orbit coupling.", "The remaining notes are on the crystal's structure and ground state.", "r²SCAN+rVV10 puts Cu's and Ag's filled d levels too high, so such a compound's gap is typically 0.6 to 1.1 eV too narrow, and can close."], "values": {"conductivity_W_per_m_K": 2.6, "conductivity_by_axis_W_per_m_K": {"a": 2.6, "b": 2.6, "c": 2.6}, "isotopically_pure_conductivity_W_per_m_K": 2.6, "conductivity_in_100_nm_grains_W_per_m_K": 1.6, "conductivity_by_axis_within_one_100_nm_grain_W_per_m_K": {"a": 1.5, "b": 1.5, "c": 1.7}, "frequency_below_which_heat_is_carried_in_100_nm_grains_cm-1": {"50%": 39, "90%": 86}, "percent_of_heat_by_the_lowest_three_branches_in_100_nm_grains": 69, "lattice_thermal_diffusivity_mm2_per_s": 1.6, "isochoric_heat_capacity_MJ_per_m3_K": 1.59, "heat_carriers": {"median_free_path_nm": 48, "median_speed_km_per_s": 1.8, "median_lifetime_ps": 23, "percent_of_heat_capacity_that_carries_half_the_heat": 0.76}, "frequency_below_which_heat_is_carried_cm-1": {"50%": 31, "90%": 78}, "percent_of_heat_by_frequency_cm-1": {"0 to 10": 5, "10 to 20": 25, "20 to 30": 19, "30 to 40": 19, "40 to 50": 11, "50 to 60": 3, "60 to 70": 4, "70 to 80": 6, "80 to 90": 4, "over 90": 5}, "percent_of_heat_by_branch": {"1": 34, "2": 24, "3": 22, "4": 3, "5": 4, "6": 9, "7 to 21": 5}, "modes_that_carry_the_most_heat": [{"branch": 1, "at": "q = (1/11, 0, 0)", "equivalent_wavevectors": 4, "frequency_cm-1": 10, "speed_km_per_s": 2.0, "lifetime_ps": 250, "percent_of_heat": 4.6}, {"branch": 3, "at": "q = (1/11, 0, 0)", "equivalent_wavevectors": 4, "frequency_cm-1": 18, "speed_km_per_s": 3.4, "lifetime_ps": 84, "percent_of_heat": 4.3}, {"branch": 3, "at": "q = (0, 0, 1/7)", "equivalent_wavevectors": 2, "frequency_cm-1": 17, "speed_km_per_s": 3.5, "lifetime_ps": 130, "percent_of_heat": 3.0}, {"branch": 1, "at": "q = (1/11, 0, 1/7)", "equivalent_wavevectors": 8, "frequency_cm-1": 10, "speed_km_per_s": 1.5, "lifetime_ps": 190, "percent_of_heat": 2.9}, {"branch": 1, "at": "q = (1/11, 1/11, 1/7)", "equivalent_wavevectors": 8, "frequency_cm-1": 14, "speed_km_per_s": 1.9, "lifetime_ps": 110, "percent_of_heat": 2.6}, {"branch": 3, "at": "q = (1/11, 0, 1/7)", "equivalent_wavevectors": 8, "frequency_cm-1": 28, "speed_km_per_s": 3.6, "lifetime_ps": 26, "percent_of_heat": 2.6}, {"branch": 2, "at": "q = (1/11, 0, 1/7)", "equivalent_wavevectors": 8, "frequency_cm-1": 17, "speed_km_per_s": 2.3, "lifetime_ps": 61, "percent_of_heat": 2.3}, {"branch": 2, "at": "q = (1/11, 0, 0)", "equivalent_wavevectors": 4, "frequency_cm-1": 13, "speed_km_per_s": 2.3, "lifetime_ps": 90, "percent_of_heat": 2.1}], "heat_capacity_weighted_anharmonic_linewidth_percent_of_frequency": 1.5, "cubic_forces_at_classical_thermal_displacements_percent_of_harmonic": 19, "four_phonon_percent_of_heat_carrying_phonons_scattering": 24, "tunnelling_percent_of_conductivity": 2}, "structure": {"cell": {"a": 5.702, "c": 10.171}, "sites": [["Ag", "2a", 0, 0, 0], ["Ga", "2c", 0, 0.5, 0.25], ["Sn", "2b", 0, 0, 0.5], ["S", "8g", 0.2381, 0.2434, 0.3591]], "relaxed_in": "r²SCAN+rVV10", "starting_structure": "a calculated one, made by putting other elements into a structure from the Materials Project or the Crystallography Open Database and relaxing it with the learned potential PET-OMat"}, "ground_state": {"method": "r²SCAN+rVV10", "program": "dft", "energy_above_hull_meV_per_atom": 37, "magnetic_order": "none"}, "notes_on_the_results": {"notes": ["The conductivity would be 37% higher without four-phonon scattering, and unchanged in the relaxation-time approximation.", "Our own correction for the longest sound waves, which phono3py's mesh samples poorly, gives 12% of the conductivity.", "The grains' walls are taken to scatter every phonon. The conductivity in grains includes 0.07 W/(m K) of tunnelling, which was calculated again with the walls' scattering added to the modes' widths. The values by axis within one grain include tunnelling.", "By the fitted force constants, the lowest optical mode at Γ is 56 cm⁻¹, moving the atoms mostly perpendicular to c, with 57% of its kinetic energy on Ag, 26% on S and 12% on Ga; and the lowest mode of the waves that double the cell, at q = (1/2, 0, 1/2), is 36 cm⁻¹, with 39% of its kinetic energy on Ag, 23% on S, 22% on Sn and 15% on Ga. Under 40 cm⁻¹ the fit can be off by tens of cm⁻¹, and can hide a weak instability. A mode can be low because its atoms are heavy, so these shares needn't show which atom is held most loosely.", "A separate calculation of its harmonic spectrum, by frozen waves, found no imaginary mode at its own wavevectors."]}, "run_times": {"this_property": ["Drawing of randomly displaced supercells: 2 s on 4 vCPUs (AMD EPYC).", "r²SCAN+rVV10 single point, 167 runs: from 7 s (21 atoms, 12 k-points) to 1.9 min (35 atoms, 12 k-points) on 4 vCPUs, summing to 58 min.", "r²SCAN+rVV10 single point, 42 runs: from 5 s (28 atoms, 12 k-points) to 14 s (35 atoms, 12 k-points) on 16 vCPUs, summing to 6.0 min.", "r²SCAN+rVV10 single point (35 atoms, 12 k-points): 3 s on one H100 GPU.", "r²SCAN DFPT permittivity and Born charges with their ground state (7 atoms, 5×5×5 k-mesh, further k-points of its own for the field's response): 26 s on 4 vCPUs (AMD EPYC 9R45).", "phono3py and FourPhonon, phonon Boltzmann transport with three-phonon scattering and randomly sampled four-phonon processes, after a fit of force constants to given forces (7 atoms, 1,694 three-phonon q-points): 5.8 min on 16 vCPUs (AMD EPYC).", "Together these used 7.1 vCPU-hours and 3 s of an H100."]}}